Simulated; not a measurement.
{"formula": "TlAgV2O6", "space_group": "C2/c", "property": "refractive index and optical absorption", "method": {"name": "r²SCAN by independent particles, moved to HSE06's gap, without excitons, local fields, phonons or spin–orbit coupling", "program": "dft", "known_error": "In our tests on 54 crystals with direct gaps over 1.2 eV, it missed the refractive index measured below the gap by 3% on average, while Abbe numbers were about a quarter too high, and absorption near the edge was often only half the measured."}, "notes": ["If p, d or f levels of Tl form a band edge, spin–orbit coupling mixes them, which can brighten a weak or forbidden transition, though not one that parity forbids.", "The onsets share the error of HSE06's gap. In our tests on 25 oxides of early transition metals to which it gave 2 to 4 eV, HSE06 missed the measured gap, mostly an edge of absorption, by 0.4 eV on average, and was usually too wide.", "Coordinates of k are in the reciprocal axes of the conventional cell.", "The remaining notes are on the crystal's structure and ground state.", "r²SCAN puts Cu's and Ag's filled d levels too high, so such a compound's gap is typically 0.8 to 1.5 eV too narrow, and can close."], "structure": {"cell": {"a": 10.743, "b": 10.184, "c": 5.839, "beta": 103.48}, "sites": [["Tl", "4e", 0, 0.2142, 0.25], ["Ag", "4e", 0, 0.6063, 0.25], ["V", "8f", 0.2139, 0.0822, 0.7834], ["O", "8f", 0.127, 0.4234, 0.1501], ["O", "8f", 0.1553, 0.0115, 0.0198], ["O", "8f", 0.1628, 0.2339, 0.7308]], "relaxed_in": "r²SCAN", "starting_structure": "a measured one from the Crystallography Open Database"}, "values": {"refractive_index_at_long_wavelengths": 2.16, "electronic_permittivity": 4.67, "refractive_index_at_589_nm": 2.26, "refractive_index_at_589_nm_by_polarisation": {"at 11° from c": 2.1, "along b": 2.28, "at 25° from a": 2.38}, "birefringence_at_long_wavelengths": 0.226, "birefringence_at_589_nm": 0.279, "abbe_number": 15, "onset_of_direct_absorption_at_1_per_μm_eV": 3.61, "onset_above_band_gap_eV": 0.04, "onset_of_direct_absorption_at_10_per_μm_eV": 3.65, "direct_absorption_at_589_nm_per_μm": 0, "efficiency_of_an_ideal_solar_cell_0.5_μm_thick_by_direct_absorption_percent": 0.8}, "ground_state": {"method": "r²SCAN", "program": "dft", "energy_above_hull_meV_per_atom": 0, "magnetic_order": "none"}, "notes_on_the_results": {"notes": ["Every transition is moved up by 1.20 eV, which makes the least direct gap 3.61 eV, as in HSE06. The band gap in HSE06 is 3.57 eV, and without phonons nothing is absorbed between the two.", "The transition across r²SCAN's least direct gap, at a point near k = (0.67, 0.02, −0.22), is weak: its Kane energy 2|p|²/m is 0.15 eV, as a mean over polarisations. The first transition at that point whose mean Kane energy is 1 eV or more lies 2.50 eV higher. But absorption is strong just above that gap, so the transition across the least direct gap doesn't describe the edge.", "The polarisations' onsets lie close together: their spread, from where one reaches 1 per μm to where all do, is 0.01 eV.", "Up to 11 eV, the mean ε₂, smoothed, has peaks of 3.7 at 3.9 eV, 3.0 at 4.5 eV, 5.5 at 6.5 eV and 5.9 at 8.8 eV."]}, "run_times": {"this_property": ["HSE06 single point with band energies (20 atoms, 36 k-points, bands at 9 k-points): 53 s on 16 vCPUs (AMD EPYC).", "r²SCAN single point with independent-particle optics, 2 runs (20 atoms, 60 k-points): 27 s (1 k-point for the optics, 50 empty bands) and 14 min (85 empty bands) on 4 vCPUs (AMD EPYC).", "Together these used 71 vCPU-minutes."]}}